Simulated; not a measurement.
{"formula": "NdMnGeH", "space_group": "P4/nmm", "property": "plasma frequency and Fermi velocity", "method": {"name": "r²SCAN", "program": "Our DFT code and BoltzTraP2 26.3.1", "known_error": "In our tests on 28 metals, its plasma frequencies missed the measured ones by 13% in the median and were mostly too high, most of all in the magnets Fe and FeSn, at 1.7 and 2.6 times the measured."}, "notes": ["BoltzTraP2 interpolated the bands from 6348 irreducible k-points. The sums over the Fermi surface are at 300 K, without spin–orbit coupling. The plasma frequency is Drude's, unscreened. All electrons are taken to have one mean free path λ, which isn't calculated. Correlations that make electrons heavier are left out.", "These are the figures of the magnetic order that is given, and can change much with that order.", "The remaining notes are on the crystal's structure and ground state.", "Nd is calculated as trivalent, with its 4f electrons held in the core, so their moment and levels are left out. Its PAW file is pslibrary's, regenerated with an added f projector that was set by agreement with VASP.", "r²SCAN can give a metal moments that are too large, or that the real one lacks, and can choose the wrong order."], "caution": "Some of these results are doubtful; see the notes after them.", "structure": {"origin_choice": 2, "cell": {"a": 4.101, "c": 7.944}, "sites": [["Nd", "2c", 0.25, 0.25, 0.3443], ["Mn", "2a", 0.75, 0.25, 0], ["Ge", "2c", 0.25, 0.25, 0.8065], ["H", "2b", 0.75, 0.25, 0.5]], "relaxed_in": "r²SCAN", "starting_structure": "a calculated one from the Open Quantum Materials Database"}, "values": {"plasma_frequency_eV": 0.28, "rms_fermi_velocity_1e5_m_per_s": 1.98, "resistivity_times_mean_free_path_1e-16_ohm_m2": null, "lowest_plasma_frequency_eV": 0.23, "highest_plasma_frequency_eV": 0.31, "resistivity_times_mean_free_path_along_best_axis_1e-16_ohm_m2": null, "resistivity_times_mean_free_path_along_worst_axis_1e-16_ohm_m2": null}, "ground_state": {"method": "r²SCAN", "program": "our DFT code", "energy_above_hull_meV_per_atom": 0, "magnetic_order_without_4f_moments": "antiferromagnetic"}, "notes_on_the_results": {"notes": ["The plasma frequency is 0.31 eV in the ab plane and 0.23 along c, with a root mean square of 0.28. On their own k-mesh, these sums have 0.013 states per eV and atom at the Fermi level.", "The resistivity times λ is 1200 × 10⁻¹⁶ Ω m² in the ab plane and 1700 along c, with a harmonic mean of 1300. A product of over 999 isn't given as a value, since it is only rough, and the k-mesh's noise can make it far too low.", "In this method it has few carriers, whose number rests on a slight overlap of the bands, so these figures are only rough.", "The remaining notes are on the crystal's structure and ground state.", "The ground state's bands, in r²SCAN, touch or overlap only slightly, and that functional can close a real gap."]}, "run_times": {"this_property": ["Our DFT code, r²SCAN single point with band energies (8 atoms, 294 k-points, bands at 65 k-points, spin-polarised): 31 s on 4 vCPUs (AMD EPYC).", "Our DFT code, r²SCAN single point with band energies, 16 runs (8 atoms, 294 k-points, spin-polarised): from 14 s (bands at 160 k-points) to 62 s (bands at 1,058 k-points) on 16 vCPUs (AMD EPYC), summing to 9.7 min.", "BoltzTraP2, band interpolation and Boltzmann transport, 5 runs (8 atoms, 10 bands): from 3 s (65 irreducible k-points) to 44 s (2,352 irreducible k-points) on 4 vCPUs (Intel Xeon), summing to 63 s.", "BoltzTraP2, band interpolation and Boltzmann transport (8 atoms, 10 bands, 6,348 irreducible k-points): 2.6 min on 32 vCPUs (AMD EPYC).", "Together these used 4.1 vCPU-hours."]}}